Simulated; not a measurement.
{"fragment": "cyclo[CH2CH2CH2CH2CH2]", "formula": "C5H10", "face": "CoSi₂(110)", "about": "Part of a network of reactions for the thermal atomic layer deposition of CoSi2 on itself. The slab was cut from the crystal at rev-vdW-DF2's lattice (a = 5.349 Å), and is 7.6 Å thick, with its lowest 60% of atoms held and Co and Si outermost. In rev-vdW-DF2 its surface energy is 16% above that of the lowest face that was tried, (111), at chemical potentials midway between those of the film's equilibria with its two neighbouring solids. In rev-vdW-DF2's tests of this slab with Cl, CO and an adatom, a finer k-mesh than the energies' moved an energy of adsorption by up to 0.03 eV (1.8%), a wider cell (where the site was the same) by 0.02 eV (1.3%), and more held layers by 0.03 eV (1.8%), where the percentages are of those energies' mean size.", "method": "Plane-wave PAW DFT. rev-vdW-DF2 made the structures and vibrations, from starts that learned potentials proposed, and r²SCAN+rVV10, optB88-vdW and RPBE are single points on those structures. optB88-vdW is close kin to rev-vdW-DF2, so their agreement shows little, and RPBE has no dispersion, so it binds large fragments too weakly. A star marks what is adsorbed. Each fragment is alone in its cell on a clean face, where a film that grows is crowded and rough. Energies are electronic, with no zero-point energy unless they say so. The slab is Co30Si60, with its lowest 54 atoms held, in a cell of 1.21 nm² by 25 Å, with a dipole correction. Its k-mesh is 2×2 shifted for structures and 3×3 shifted for energies, which are extrapolated from a Gaussian smearing of 0.2 eV. Each energy had a search for lower electronic states. rev-vdW-DF2's also tested for a magnet, and the other methods have spin only where it found one. Free molecules and solids were relaxed in rev-vdW-DF2 too, in cells and meshes of their own, and each method has one cutoff for them and the slab. Atoms count as bonded within 1.22 times the sum of their covalent radii plus 0.1 Å, and hollows of different stacking aren't told apart. Wavenumbers are with the slab held still, so by the reduced mass the stretch of a bond to one of its atoms is too low, by up to about half where that atom is much the lighter.", "search": "The learned potential PET-MAD relaxed 112 starts, which were made by docking it at random sites. It then tried 96 changes to the lowest. Another learned potential relaxed 144 more starts. DFT relaxed 5 of the proposed structures.", "known_errors": ["Against 9 binding energies of H, O and small molecules on Ru, Rh and Ir, derived from measurements, the mean absolute error was 0.33 eV (29% of the mean size) in rev-vdW-DF2, 0.49 (43%) in r²SCAN+rVV10, 0.33 (29%) in optB88-vdW and 0.29 (25%) in RPBE. In rev-vdW-DF2, all of them were too strong. RPBE's error is mostly that of NH₃ and two alkanes, which it binds too weakly or not at all. In rev-vdW-DF2, 7 differences between them of over 0.2 eV (0.61 on average) were 25% off, and 100% had the right sign. So rev-vdW-DF2 missed our pass mark (0.2 eV and 25%, with differences under 50% off and 85% right in sign). Trends between faces are barely tested. No measured case had a halogen, a precursor or a large ligand, or was on Mo or a compound.", "A random 75 early fragments were searched again, about three times as hard and from another seed. In rev-vdW-DF2 that found a state over 0.1 eV lower (3% of a mean formation energy) in 6 of them, by at most 0.8 eV. The larger ones among them had had about 50 to 65 starts on PET-MAD, where later ones have 112."], "adsorption_energy_eV": {"reaction": "cyclo[CH2CH2CH2CH2CH2](g) → cyclo[CH2CH2CH2CH2CH2]*", "rev-vdW-DF2": -0.52, "r²SCAN+rVV10": -0.6, "optB88-vdW": -0.6, "RPBE": 0.21, "range": "0.81 eV, 168% of their mean size (0.08 eV without RPBE)", "signs": "differ, but only by RPBE's"}, "formation_energy_eV": {"reaction": "5 CH4(g) → cyclo[CH2CH2CH2CH2CH2]* + 5 H2(g)", "rev-vdW-DF2": 2.94, "r²SCAN+rVV10": 3.32, "optB88-vdW": 2.88, "RPBE": 4.32, "range": "1.44 eV, 43% of their mean size (0.44 eV without RPBE)", "signs": "agree"}, "desorption": {"about": "Whole, by detailed balance with an ideal gas, assuming that every collision sticks with no barrier, on 15 sites a nm². It may react sooner. The adsorbate's atoms vibrate harmonically on a rigid slab, with imaginary modes and those under 50 cm⁻¹ raised to that, which understates the entropy of what is loosely bound.", "°C": [200, 300, 400], "rev-vdW-DF2_zero_point_change_on_adsorbing_eV": -0.03, "free_energy_of_adsorption_at_10_Pa_eV": {"rev-vdW-DF2": [0.63, 0.86, 1.09], "r²SCAN+rVV10": [0.55, 0.78, 1.02], "optB88-vdW": [0.55, 0.78, 1.01]}, "log10_rate_constant_per_s": {"rev-vdW-DF2": [10.7, 11.5, 12.1], "r²SCAN+rVV10": [9.8, 10.8, 11.5], "optB88-vdW": [9.8, 10.8, 11.5], "range": [0.9, 0.7, 0.6]}, "unbound_at_this_structure_or_too_weakly_bound_for_a_rate_in": ["RPBE"]}, "in_rev-vdW-DF2": {"bonded": "no bond to the slab", "bonds_to_the_slab_Å": "none, and the nearest contact is 1.97 Å", "own_bonds_Å": {"C1–C4": 1.55, "C4–C7": 1.54, "C7–C10": 1.53, "C1–C13": 1.54, "C10–C13": 1.53}, "bader_charge_e": -0.02, "bader_charges_e": {"C1": 0.03, "C4": 0.03, "C7": 0.04, "C10": 0.03, "C13": 0.04}, "work_function_eV": {"clean": 5.09, "with_it": 4.7}, "largest_move_of_a_slab_atom_Å": 0.09, "wavenumbers_cm-1": "29 39 51 71 78 105 114 277 534 605 731 792 830 872 882 897 919 961 1015 1031 1130 1144 1175 1187 1208 1246 1262 1265 1297 1300 1342 1422 1429 1431 1450 2583 2900 2908 2929 2932 2964 2967 2981 2992 2998", "poses_and_their_eV_above_it_on_the_structures_mesh": [["no bond to the slab", 0.0], ["no bond to the slab", 0.02]], "structure_Å": "C1 0.00 0.00 3.51; H2 -0.27 -0.47 2.55; H3 -0.49 -0.59 4.30; C4 -0.45 1.49 3.52; H5 -1.16 1.71 4.33; H6 -0.98 1.72 2.57; C7 0.84 2.33 3.63; H8 0.79 3.27 3.07; H9 1.04 2.59 4.69; C10 1.94 1.40 3.14; H11 1.91 1.37 2.01; H12 2.96 1.71 3.40; C13 1.53 0.02 3.66; H14 2.03 -0.81 3.14; H15 1.82 -0.05 4.73"}, "run_times": ["a search for a fragment's poses with the learned potential PET-MAD (105 atoms): 1,424 s on 16 vCPUs (Intel Xeon).", "relaxations with a learned potential, and not DFT (105 atoms): 32 s on one shared H100.", "rev-vdW-DF2 relaxation of a slab, 6 runs (90 to 105 atoms): 25 to 952 s each on 16 vCPUs (AMD EPYC, Intel Xeon).", "rev-vdW-DF2 single point on a slab, with a search for lower electronic states, 3 runs (90 to 105 atoms): 59 to 470 s each on 16 vCPUs (AMD EPYC, Intel Xeon).", "r²SCAN+rVV10 single point on a slab, with a search for lower electronic states, 2 runs (90 to 105 atoms): 132 s each on 16 vCPUs (AMD EPYC).", "optB88-vdW single point on a slab, with a search for lower electronic states, 2 runs (90 to 105 atoms): 56 to 154 s each on 16 vCPUs (AMD EPYC, Intel Xeon).", "RPBE single point on a slab, with a search for lower electronic states, 2 runs (90 to 105 atoms): 38 s each on 16 vCPUs (AMD EPYC).", "rev-vdW-DF2 force constants of an adsorbate by finite differences in the DFT code, 3 runs (105 atoms): 427 to 783 s each on 16 vCPUs (AMD EPYC, Intel Xeon)."]}